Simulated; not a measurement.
{"formula": "La3Si2O8Cl", "space_group": "C2/c", "property": "barrier to an ion's migration", "of": {"ion": "Cl", "charge": -1, "mechanism": "interstitial", "path": "the easiest"}, "method": {"name": "r²SCAN in a supercell, on paths from nudged elastic bands in the learned potential PET-MAD", "program": "The DFT code, with UPET 0.3.1 and ASE 3.30 for the paths", "known_error": "For insulators' own interstitials we have compared only four barriers with measurements, and plain r²SCAN was 0.2 to 0.4 eV too low for F in three fluorites, and 0.06 for Ag in AgBr."}, "notes": ["The barrier is the least energy, above the lowest form of one isolated interstitial, at which the hops that were found join into an endless path. The energy to make the interstitial, its binding to other defects, and zero-point motion are left out.", "The supercell has 84 atoms and repeats every 8.9 Å, with the crystal's lattice held. The interstitial is made by adding Cl⁻, against a uniform background charge, so no polaron goes with it.", "The potential's own figures, the hops' lengths and the size corrections come from structures that the learned potential PET-MAD relaxed and DFT didn't. The potential was trained on r²SCAN, and has no notion of charge.", "Each energy has its own size correction, for the strain between the defect and its periodic copies, which the potential finds in a cell of 252 atoms. By a sum over point charges, the charge's interaction with its copies makes the barrier too high by about 0.5 eV divided by the static permittivity, which wasn't calculated.", "The search follows a limited number of forms and hops, and can miss a lower path.", "Fixed settings of the search for hops, unless a run says otherwise: BFGS relaxes the defect's forms to 0.015 eV/Å or for 150 steps, whichever comes first. Each hop is first relaxed halfway along, in up to 5 of the roomiest ways past the atoms in between. Only hops that may bear on a barrier, and a few more, get a band, by one of those ways. Another way gets one only if its middle lies below that band's top, so a lower way can be missed. A band starts with 5 to 9 images between its ends, and has springs of 1 eV/Å² and the improved tangent. FIRE moves it to 0.3 eV/Å or for 25 steps, and then, with its top image climbing and looser limits for the others, to 0.04 eV/Å or for 80 steps. A band that passes a resting place is split there. A top image that hasn't settled is then moved on its own, by BFGS. A hop is given up if its ends relax to other places, if over 0.12 eV/Å is left on its top image, or if an atom jumps over 2.2 Å between images. In a larger cell BFGS relaxes each form and saddle to 0.01 eV/Å or for 110 steps, with a saddle kept from moving along its unstable mode, or along its band if none is found. It counts as lost there if its fastest atom's distance to one of its 4 nearest neighbours changes by over 0.3 Å. Any band still running 120 minutes into the search is stopped, and so is any relaxation at 180 minutes.", "Fixed settings of the denser bands in PET-MAD: up to 12 hops that still have no saddle, and may decide the easiest path or the barrier that was asked for, get such bands from two starts, and keep the lower. Those have 7 to 35 images between their ends, whatever number the run has set, and springs of 5 eV/Å². FIRE moves them whole for up to 250 steps, and only then do their top images climb, by BFGS. They are given up 220 minutes into the search, and in this potential the search's other two limits on time are 180 minutes longer than usual.", "Fixed settings of DFT's correction of a hop: it takes up to 10 quasi-Newton steps, which start from the potential's force constants and move no atom over 0.2 Å. They end once the next is predicted to change the energy by under 0.02 eV, or 0.06 after the last that is allowed, and that change is added. A saddle whose first forces reach 0.15 eV/Å (rms) is also tested by a step off it, if any step is left.", "The remaining notes are on the crystal's structure and ground state.", "The gap in r²SCAN is typically 20 to 30% too narrow, by our tests."], "structure": {"cell": {"a": 14.547, "b": 6.53, "c": 8.855, "beta": 98.39}, "sites": [["La", "4e", 0, 0.0676, 0.25], ["La", "8f", 0.1849, 0.3963, 0.67], ["Si", "8f", 0.1583, 0.0557, 0.0265], ["O", "8f", 0.0789, 0.1209, 0.5323], ["O", "8f", 0.145, 0.2354, 0.1467], ["O", "8f", 0.1545, 0.1175, 0.8486], ["O", "8f", 0.2412, 0.4435, 0.4187], ["Cl", "4e", 0, 0.5257, 0.25]], "relaxed_in": "r²SCAN", "starting_structure": "a measured one from the Crystallography Open Database"}, "values": {"barrier_eV": 0.16, "path_crosses_the_crystal": "along c", "hops_calculated_in_DFT": [{"between": "two like forms of the interstitial", "atoms_move_by_Å": [2.14, 1.44, 1.44], "saddle_above_the_lowest_form_eV": 0.16}], "neighbours_of_the_ion_that_moves_farthest": {"at_the_limiting_saddle": "4 O at 2.85 to 3.04 Å and 2 La at 2.87 Å", "nearest_other_atom_there": "Cl at 3.04 Å", "nearest_O_there_had_they_not_moved": "2.73 to 2.89 Å"}, "size_correction_in_the_barrier_eV": -0.13, "by_the_learned_potential_alone": {"barrier_eV": 0.14, "energies_along_the_limiting_hop_without_size_correction_eV": [0.0, 0.08, 0.21, 0.28, 0.22, 0.09, 0.0], "limiting_hop_bows_by_Å": 0.0}}, "ground_state": {"method": "r²SCAN", "program": "dft", "energy_above_hull_meV_per_atom": 0, "magnetic_order": "none"}, "notes_on_the_results": {"notes": ["As the potential relaxes it, without DFT, the interstitial is a pair of Cl atoms 2.87 Å apart, in place of one on a site of Cl.", "For the interstitial, DFT's energy is that of a structure which the potential relaxed and DFT didn't, since DFT's forces on it were already small.", "On the potential's interstitial and saddle, r²SCAN found forces of 0.06 eV/Å (rms). Relaxing the saddle in r²SCAN moved atoms by up to 0.06 Å. That took 1 step for the saddle.", "No barrier is given for all three directions, since the search in the learned potential found no path in all three directions among the hops of up to 6.3 Å that it screened. Longer hops, and paths by way of any but the lowest few resting places, weren't tried.", "In the supercell the potential has 0.28 eV for the saddle that limits its own easiest path, and on the same structures, with no atom moved, a second potential, PET-OMat, has 0.29 eV."]}, "run_times": {"this_property": ["The learned potential PET-MAD, relaxations and nudged elastic bands for an interstitial's hops, then single points of the smaller cell in PET-OMat (85 atoms, at least 1 path, minima and saddles relaxed again with 253 atoms): 8.5 min on 16 vCPUs (AMD EPYC).", "The learned potential PET-MAD, finite-difference Hessian to precondition DFT's steps, 2 runs (85 atoms): 66 to 79 s each on 4 vCPUs (Intel Xeon).", "r²SCAN single point, 3 runs (85 atoms, 1 k-point, charged cell): 23 to 33 s each on 4 vCPUs (AMD EPYC), summing to 89 s.", "Together these used 2.5 vCPU-hours."]}}